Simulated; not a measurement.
{"formula": "Hf2ZrPt4Sb4", "space_group": "I-42m", "property": "electronic permittivity and Born charges", "method": {"name": "HSE06 perturbation theory, with the ions held, on the structure from r²SCAN", "program": "dft", "known_error": "In our tests of HSE06 on 19 crystals without moments, the electronic permittivity was typically 2% from the measured one, and at worst 35% too low."}, "notes": ["The indices and the reflectance, at normal incidence, hold well below the gap and above the vibrations, and the polarisability is by Clausius and Mossotti's relation. A single permittivity is a mean over directions, and the single index and the reflectance follow from the mean electronic permittivity. The principal indices are listed lowest first, and the birefringence is their spread.", "Tensors have x along a and y in the plane of a and b, and a Born tensor is that of the atom at its site's listed position, with a row for each direction of the field. An element's sites are numbered in the structure's order.", "The structure's stability wasn't tested in HSE06.", "The values leave out spin–orbit coupling.", "The remaining notes are on the crystal's structure and ground state.", "The gap in r²SCAN is typically 20 to 30% too narrow, by our tests.", "With spin–orbit coupling a gap in r²SCAN is usually too narrow, so it needn't be nearer the real one than the gap without."], "caution": "Some of these results are doubtful; see the notes after them.", "structure": {"cell": {"a": 6.371, "c": 12.482}, "sites": [["Hf", "4d", 0, 0.5, 0.25], ["Zr", "2a", 0, 0, 0], ["Pt", "8i", 0.2358, 0.2358, 0.1321], ["Sb", "4c", 0, 0.5, 0], ["Sb", "4e", 0, 0, 0.2662]], "relaxed_in": "r²SCAN", "starting_structure": "a calculated one from the Open Quantum Materials Database"}, "values": {"electronic_permittivity": 14.6, "refractive_index": 3.82, "principal_refractive_indices": [3.782, 3.845, 3.845], "birefringence": 0.062, "reflectance_below_the_gap": 0.343, "electronic_polarisability_Å3_per_formula_unit": 49.6, "electronic_permittivity_tensor": [[14.8, 0, 0], [0, 14.8, 0], [0, 0, 14.3]], "born_charges_e": [{"site": "Hf", "mean": 2.64, "tensor": [[2.52, 0.29, 0], [-0.29, 2.52, 0], [0, 0, 2.87]]}, {"site": "Zr", "mean": 2.62, "tensor": [[2.85, 0, 0], [0, 2.85, 0], [0, 0, 2.17]]}, {"site": "Pt", "mean": -3.11, "tensor": [[-3.11, 0.01, 0.09], [0.01, -3.11, 0.09], [-0.43, -0.43, -3.11]]}, {"site": "Sb1", "mean": 0.77, "tensor": [[1.18, 0, 0], [0, 0.59, 0], [0, 0, 0.54]]}, {"site": "Sb2", "mean": 1.5, "tensor": [[1.39, 0.21, 0], [0.21, 1.39, 0], [0, 0, 1.72]]}]}, "ground_state": {"method": "r²SCAN", "program": "dft", "energy_above_hull_meV_per_atom": 0, "magnetic_order": "none"}, "notes_on_the_results": {"notes": ["Those differ slightly, which adds to the error of any difference between the runs, and can by itself fail a check.", "The field's first k-mesh was too coarse, so HSE06's response is from a finer one.", "Where the gap without exact exchange is narrow or closed, as it is here, HSE06's electronic permittivity can be far off."]}, "run_times": {"this_property": ["HSE06 single point (11 atoms, 16 k-points): 25 s on 16 vCPUs (AMD EPYC).", "HSE06 DFPT permittivity and Born charges with their ground state (11 atoms, 16 k-points): 9.3 min on 16 vCPUs (AMD EPYC).", "r²SCAN DFPT permittivity and Born charges with their ground state (11 atoms, 16 k-points): 3.0 min on 4 vCPUs (AMD EPYC).", "r²SCAN DFPT permittivity and Born charges with their ground state (11 atoms, 75 k-points, further k-points of its own for the field's response): 55 s on 16 vCPUs (AMD EPYC).", "HSE06 DFPT permittivity and Born charges with their ground state (11 atoms, 75 k-points, further k-points of its own for the field's response): 4.0 min on 32 vCPUs (AMD EPYC).", "Together these used 5.2 vCPU-hours."]}}